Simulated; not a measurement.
{"formula": "Rh3Pt2Cu", "space_group": "C2/m", "property": "electric field gradients and quadrupole couplings", "method": {"name": "r²SCAN", "program": "dft", "known_error": "These runs use the DFT code's usual PAW data, as the ground state did."}, "notes": ["The gradients are for atoms at rest. Vzz is the tensor's principal value of largest size. A coupling is the size of eQVzz/h, for the isotope's tabulated quadrupole moment Q (Stone, IAEA, INDC(NDS)-0833, 2021). A site's number counts its element's sites in the structure's order.", "Spin–orbit coupling is left out, which can move the gradients at and beside Pt. In our tests it moved some heavy elements' by next to nothing, and Bi's in Bi₂Se₃ by over half.", "The gradients are those of the magnetic state, whose order, uneven filling of the orbitals or slight distortion can give a site a gradient or an asymmetry that the structure's symmetry forbids. Where it makes a site's atoms differ, the largest is given. An NQR line leaves out the hyperfine field of that order, which would split it.", "The remaining notes are on the crystal's structure and ground state.", "The magnetic orders were compared without spin–orbit coupling, which is strong on Rh, and can change which is lowest.", "r²SCAN can give a metal moments that are too large, or that the real one lacks, and can choose the wrong order."], "caution": "Some of these results are doubtful; see the notes after them.", "values": {"sites": {"Rh1": {"Vzz_1e21_V_per_m2": -0.59, "asymmetry": 0.39}, "Rh2": {"Vzz_1e21_V_per_m2": -1.4, "asymmetry": 0.48}, "Rh3": {"Vzz_1e21_V_per_m2": 0.79, "asymmetry": 0.03}, "Pt1": {"Vzz_1e21_V_per_m2": 1.18, "asymmetry": 0.4, "Vzz_axis": "along c"}, "Pt2": {"Vzz_1e21_V_per_m2": -2.99, "asymmetry": 0.07, "Vzz_axis": "at 46° to its shortest bond (to Cu)"}, "Cu": {"Vzz_1e21_V_per_m2": 1.21, "asymmetry": 0.88, "isotope": "63Cu", "quadrupole_coupling_size_MHz": 6.45, "highest_NQR_line_MHz": 3.61}}}, "structure": {"cell": {"a": 11.485, "b": 3.817, "c": 8.588, "beta": 116.48}, "sites": [["Rh", "4i", 0.0439, 0, 0.3795], ["Rh", "4i", 0.2909, 0, 0.6206], ["Rh", "4i", 0.3763, 0, 0.3797], ["Pt", "4i", 0.2109, 0, 0.8718], ["Pt", "4i", 0.4623, 0, 0.1268], ["Cu", "4i", 0.1242, 0, 0.1257]], "relaxed_in": "r²SCAN", "starting_structure": "a calculated one from the Alexandria database"}, "ground_state": {"method": "r²SCAN", "program": "dft", "energy_above_hull_meV_per_atom": 64, "magnetic_order": "ferromagnetic"}, "notes_on_the_results": {"notes": ["At Pt1, a coarser mesh of k-points changes the gradient by 5%.", "By Löwdin's projections in the DFT code, Pt1's d orbitals hold 8.98 electrons, and dxy + dx²−y² − (dxz + dyz)/2 − dz² is +0.02, with z along the axis of Vzz; Pt2's d orbitals hold 8.99 electrons, and dxy + dx²−y² − (dxz + dyz)/2 − dz² is +0.02, with z along the axis of Vzz. These counts move charge from anions to cations, so they compare only between sites with like neighbours, and to about 0.03 electron. A positive imbalance makes Vzz more positive, but uneven p orbitals, which aren't counted, often outweigh it.", "The gradient at Pt1 and Pt2 is what is left of large parts that cancel.", "At Rh1, Rh2, Rh3 and Cu, a coarser mesh of k-points may change the gradient by up to a quarter, or by 0.04 × 10²¹ V/m² where it is small.", "We haven't compared a gradient at Pt1 and Pt2 with measurement, so the known error doesn't cover it.", "Where the asymmetry is near 1, Vzz's sign and axis say little."]}, "run_times": {"this_property": ["r²SCAN single point with electric field gradients (12 atoms, 1,152 k-points, spin-polarised): 3.2 min on 16 vCPUs (Intel Xeon).", "r²SCAN single point with electric field gradients on a coarser k-mesh as a check (12 atoms, 525 k-points, spin-polarised): 89 s on 16 vCPUs (Intel Xeon).", "r²SCAN single point (12 atoms, 648 k-points, spin-polarised): 3.2 min on 16 vCPUs (Intel Xeon).", "Together these used 2.1 vCPU-hours."]}}